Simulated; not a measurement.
{"series": "Ir in conducting nitrides, on a metal's site", "what_changes": "the host", "about": "These values are gathered from the members' own records, and the series may have further members that aren't given here. A pair of members is compared in the methods that have both. The methods disagree on it if two put it in opposite orders, each by more than any stated margin, and it's otherwise too close to tell if one is within that margin. Signs are counted likewise. A percentage is null where the mean size is within the margin. Agreement between methods doesn't show that they're right.", "quantities": [{"quantity": "the solution energy from the guest's element, with the replaced atom going to its own pure element, in eV", "methods_and_checks": ["Calculated in the DFT code at 0 K, at r²SCAN's structures, which began from a learned potential's search. The other methods are single points. These solution energies haven't been checked against measurements."], "members": [{"member": "TiN (Ti site)", "r²SCAN": 6.68, "PBEsol": 6.64, "RPBE": 6.34, "optB86b-vdW": 6.6}, {"member": "Ti₂AlN (Al site)", "r²SCAN": -0.32, "RPBE": -0.25, "optB86b-vdW": -0.21}, {"member": "Ti₂AlN (Ti site)", "PBEsol": 2.56, "RPBE": 2.34, "optB86b-vdW": 2.45}, {"member": "Ti₂N (Ti site)", "r²SCAN": 2.34, "PBEsol": 2.3, "RPBE": 2.21, "optB86b-vdW": 2.26}, {"member": "ordered TiAlN₂ (Al site)", "r²SCAN": 5.05, "PBEsol": 4.83, "RPBE": 4.72, "optB86b-vdW": 4.91}, {"member": "ordered TiAlN₂ (Ti site)", "r²SCAN": 5.76, "PBEsol": 5.61, "RPBE": 5.42, "optB86b-vdW": 5.64}, {"member": "ordered Ti₂CN (Ti site)", "r²SCAN": 5.26, "PBEsol": 5.16, "RPBE": 4.97, "optB86b-vdW": 5.18}, {"member": "V₂N (V site)", "r²SCAN": 2.79, "PBEsol": 2.74, "optB86b-vdW": 2.68}, {"member": "hexagonal VN (V site)", "r²SCAN": 5.35, "PBEsol": 5.02, "RPBE": 4.9, "optB86b-vdW": 5.05}, {"member": "ZrN (Zr site)", "r²SCAN": 5.4, "PBEsol": 6.0, "RPBE": 5.22, "optB86b-vdW": 5.75}, {"member": "Nb₂N (Nb site)", "r²SCAN": 2.7, "PBEsol": 2.73, "RPBE": 2.54, "optB86b-vdW": 2.64}, {"member": "Nb₄N₃ (Nb site)", "r²SCAN": 3.19, "PBEsol": 3.18, "RPBE": 3.07, "optB86b-vdW": 3.14}, {"member": "hexagonal NbN (Nb site)", "r²SCAN": 4.72, "PBEsol": 4.59, "RPBE": 4.36, "optB86b-vdW": 4.59}, {"member": "orthorhombic MoN (Mo site)", "note": "Its own record lists a doubt.", "r²SCAN": 3.36, "PBEsol": 3.3, "RPBE": 3.19, "optB86b-vdW": 3.29}, {"member": "tetragonal Mo₂N (Mo site)", "note": "Its own record lists a doubt.", "r²SCAN": 1.06, "PBEsol": 1.33, "RPBE": 1.08, "optB86b-vdW": 1.22}, {"member": "HfN (Hf site)", "r²SCAN": 4.71, "PBEsol": 5.43, "RPBE": 4.47, "optB86b-vdW": 5.12}, {"member": "Ta₂N (Ta site)", "r²SCAN": 2.67, "PBEsol": 2.77, "RPBE": 2.46, "optB86b-vdW": 2.62}, {"member": "Ta₄N₅ (Ta site)", "r²SCAN": 5.4, "PBEsol": 5.93, "RPBE": 5.16, "optB86b-vdW": 5.69}, {"member": "Ta₅N₆ (Ta site)", "note": "Its own record lists a doubt.", "r²SCAN": 4.37, "PBEsol": 4.64, "RPBE": 4.32, "optB86b-vdW": 4.54}, {"member": "ordered Ta₄N₃ (Ta site)", "note": "Its own record lists a doubt.", "r²SCAN": 2.58, "PBEsol": 3.1, "RPBE": 2.4, "optB86b-vdW": 2.8}, {"member": "ordered TiTaN₂ (Ta site)", "r²SCAN": 4.0, "PBEsol": 5.02, "RPBE": 4.08, "optB86b-vdW": 4.66}, {"member": "ordered TiTaN₂ (Ti site)", "r²SCAN": 5.67, "PBEsol": 6.3, "RPBE": 5.49, "optB86b-vdW": 6.05}, {"member": "ε-TaN (Ta site)", "note": "Its own record lists a doubt.", "r²SCAN": 3.95, "PBEsol": 3.91, "RPBE": 3.67, "optB86b-vdW": 3.83}, {"member": "θ-TaN (Ta site)", "note": "Its own record lists a doubt.", "r²SCAN": 5.08, "PBEsol": 4.87, "RPBE": 4.64, "optB86b-vdW": 4.87}, {"member": "NbO-type WN (W site)", "r²SCAN": 2.11, "PBEsol": 2.22, "RPBE": 2.13, "optB86b-vdW": 2.21}, {"member": "tetragonal W₂N (W site)", "note": "Its own record lists a doubt.", "r²SCAN": 1.1, "PBEsol": 1.37, "RPBE": 0.93, "optB86b-vdW": 1.2}]}, {"quantity": "the migration barrier of the guest and a vacancy as a pair, along the easiest direction, in eV"}, {"quantity": "the activation energy at a fixed concentration of vacancies, in eV"}, {"quantity": "the binding energy of the lowest pair of the guest and a vacancy, positive where they attract, in eV"}]}